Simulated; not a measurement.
{"formula": "La2NiAu3Ga4", "space_group": "P-4m2", "property": "plasma frequency and Fermi velocity", "method": {"name": "r²SCAN", "program": "The DFT code and BoltzTraP2 26.3.1", "known_error": "In our tests on 28 metals, its plasma frequencies missed the measured ones by 13% in the median and were mostly too high, most of all in the magnets Fe and FeSn, at 1.7 and 2.6 times the measured."}, "notes": ["BoltzTraP2 interpolated the bands from 660 irreducible k-points. The sums over the Fermi surface are at 300 K, without spin–orbit coupling. The plasma frequency is Drude's, unscreened. All electrons are taken to have one mean free path λ, which isn't calculated. Correlations that make electrons heavier are left out."], "values": {"plasma_frequency_eV": 4.13, "rms_fermi_velocity_1e5_m_per_s": 4.83, "resistivity_times_mean_free_path_1e-16_ohm_m2": 14.6, "lowest_plasma_frequency_eV": 2.45, "highest_plasma_frequency_eV": 4.75, "resistivity_times_mean_free_path_along_best_axis_1e-16_ohm_m2": 11.1, "resistivity_times_mean_free_path_along_worst_axis_1e-16_ohm_m2": 39.4}, "structure": {"cell": {"a": 4.382, "c": 10.453}, "sites": [["La", "2g", 0, 0.5, 0.2453], ["Ni", "1a", 0, 0, 0], ["Au", "1b", 0.5, 0.5, 0], ["Au", "2g", 0, 0.5, 0.6357], ["Ga", "1c", 0.5, 0.5, 0.5], ["Ga", "1d", 0, 0, 0.5], ["Ga", "2g", 0, 0.5, 0.8809]], "relaxed_in": "r²SCAN", "starting_structure": "a calculated one from the Alexandria database"}, "ground_state": {"method": "r²SCAN", "program": "dft", "energy_above_hull_meV_per_atom": 39, "magnetic_order": "none"}, "notes_on_the_results": {"notes": ["The plasma frequency is 4.75 eV in the ab plane and 2.45 along c, with a root mean square of 4.13. On their own k-mesh, these sums have 0.56 states per eV and atom at the Fermi level.", "The resistivity times λ is 11.1 × 10⁻¹⁶ Ω m² in the ab plane and 39.4 along c, with a harmonic mean of 14.6."]}, "run_times": {"this_property": ["r²SCAN single point with band energies (10 atoms, 256 k-points, bands at 50 k-points): 33 s on 4 vCPUs (AMD EPYC).", "r²SCAN single point with band energies, 6 runs (10 atoms, 256 k-points): from 17 s (bands at 115 k-points) to 40 s (bands at 320 k-points) on 16 vCPUs (AMD EPYC), summing to 3.0 min.", "BoltzTraP2, band interpolation and Boltzmann transport, 4 runs (10 atoms): from 5 s (8 bands, 50 irreducible k-points) to 7 s (7 bands, 660 irreducible k-points) on 4 vCPUs (AMD EPYC), summing to 22 s.", "Together these used 51 vCPU-minutes."]}}